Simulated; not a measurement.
{"formula": "La4ScMg", "space_group": "P4/mmm", "property": "plasma frequency and Fermi velocity", "method": {"name": "r²SCAN", "program": "The DFT code and BoltzTraP2 26.3.1", "known_error": "In our tests on 28 metals, its plasma frequencies missed the measured ones by 13% in the median and were mostly too high, most of all in the magnets Fe and FeSn, at 1.7 and 2.6 times the measured."}, "notes": ["BoltzTraP2 interpolated the bands from 110 irreducible k-points. The sums over the Fermi surface are at 300 K, without spin–orbit coupling. The plasma frequency is Drude's, unscreened. All electrons are taken to have one mean free path λ, which isn't calculated. Correlations that make electrons heavier are left out.", "These are the figures of the magnetic order that is given, and can change much with that order.", "The remaining notes are on the crystal's structure and ground state.", "r²SCAN can give a metal moments that are too large, or that the real one lacks, and can choose the wrong order."], "values": {"plasma_frequency_eV": 3.26, "rms_fermi_velocity_1e5_m_per_s": 3.94, "resistivity_times_mean_free_path_1e-16_ohm_m2": 19.0, "lowest_plasma_frequency_eV": 2.42, "highest_plasma_frequency_eV": 3.6, "resistivity_times_mean_free_path_along_best_axis_1e-16_ohm_m2": 15.7, "resistivity_times_mean_free_path_along_worst_axis_1e-16_ohm_m2": 32.9, "spin_polarisation_of_current_percent": 22}, "structure": {"cell": {"a": 3.737, "c": 14.409}, "sites": [["La", "2g", 0, 0, 0.3438], ["La", "2h", 0.5, 0.5, 0.1644], ["Sc", "1a", 0, 0, 0], ["Mg", "1d", 0.5, 0.5, 0.5]], "relaxed_in": "r²SCAN", "starting_structure": "a calculated one from the Alexandria database"}, "ground_state": {"method": "r²SCAN", "program": "dft", "energy_above_hull_meV_per_atom": 52, "magnetic_order": "ferromagnetic"}, "notes_on_the_results": {"notes": ["The plasma frequency is 3.60 eV in the ab plane and 2.42 along c, with a root mean square of 3.26.", "The resistivity times λ is 15.7 × 10⁻¹⁶ Ω m² in the ab plane and 32.9 along c, with a harmonic mean of 19.0.", "The mean plasma frequency is 2.55 eV for the majority spin and 2.03 eV for the minority spin, which add in squares. In these sums the two spins have 0.53 and 0.34 states per eV and atom, with root-mean-square velocities of 3.95 and 3.91 × 10⁵ m/s. With one relaxation time, the current's spin polarisation is 22%, in favour of the majority spin."]}, "run_times": {"this_property": ["r²SCAN single point with band energies, 3 runs (6 atoms, 676 k-points, spin-polarised): from 22 s (bands at 56 k-points) to 36 s (bands at 320 k-points) on 16 vCPUs (AMD EPYC), summing to 80 s.", "BoltzTraP2, band interpolation and Boltzmann transport, 2 runs (6 atoms, 14 bands): 4 s (110 irreducible k-points) and 5 s (56 irreducible k-points) on 4 vCPUs (AMD EPYC).", "Together these used 22 vCPU-minutes."]}}